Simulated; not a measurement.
{"formula": "Zr2FeRu5B2", "space_group": "P4/mbm", "property": "electric field gradients and quadrupole couplings", "method": {"name": "r²SCAN", "program": "dft", "known_error": "In our tests on 74 crystals, none a known magnet or with a U, 83 quadrupole couplings lay typically 10% from the measured ones, but small ones can be far off, and in four salts with nearly degenerate d orbitals Fe's Mössbauer splittings were mostly 1.6 to 3 times too large."}, "notes": ["The gradients are for atoms at rest. Vzz is the tensor's principal value of largest size. A coupling is the size of eQVzz/h, for the isotope's tabulated quadrupole moment Q (Stone, IAEA, INDC(NDS)-0833, 2021). A site's number counts its element's sites in the structure's order.", "The gradients are those of the magnetic state, whose order, uneven filling of the orbitals or slight distortion can give a site a gradient or an asymmetry that the structure's symmetry forbids. Where it makes a site's atoms differ, the largest is given. An NQR line leaves out the hyperfine field of that order, which would split it.", "The remaining notes are on the crystal's structure and ground state.", "r²SCAN can give a metal moments that are too large, or that the real one lacks, and can choose the wrong order."], "caution": "Some of these results are doubtful; see the notes after them.", "values": {"sites": {"Zr": {"Vzz_1e21_V_per_m2": 5.55, "asymmetry": 0.68, "isotope": "91Zr", "quadrupole_coupling_size_MHz": 23.6, "highest_NQR_line_MHz": 6.59}, "Fe": {"Vzz_1e21_V_per_m2": -0.28, "asymmetry": 0.0}, "Ru1": {"Vzz_1e21_V_per_m2": -8.09, "asymmetry": 0.1, "isotope": "101Ru", "quadrupole_coupling_size_MHz": 90.0, "highest_NQR_line_MHz": 26.9}, "Ru2": {"Vzz_1e21_V_per_m2": 2.11, "asymmetry": 0.99, "isotope": "101Ru", "quadrupole_coupling_size_MHz": 23.4, "highest_NQR_line_MHz": 6.2}, "B": {"Vzz_1e21_V_per_m2": 0.13, "asymmetry": 0.01, "Vzz_axis": "at right angles to c", "isotope": "11B", "quadrupole_coupling_size_MHz": 0.128, "highest_NQR_line_MHz": 0.064}}}, "structure": {"cell": {"a": 9.285, "c": 3.065}, "sites": [["Zr", "4g", 0.1756, 0.6756, 0], ["Fe", "2a", 0, 0, 0], ["Ru", "2c", 0, 0.5, 0.5], ["Ru", "8j", 0.0706, 0.214, 0.5], ["B", "4g", 0.3757, 0.8757, 0]], "relaxed_in": "r²SCAN", "starting_structure": "a calculated one from the Materials Project"}, "ground_state": {"method": "r²SCAN", "program": "dft", "energy_above_hull_meV_per_atom": 0, "magnetic_order": "antiferromagnetic"}, "notes_on_the_results": {"notes": ["Among the atoms of B, Vzz lies along 2 different directions.", "By Löwdin's projections, B's p orbital along the axis of Vzz holds 0.88 electrons, and the two across it 0.88 each on average. These counts move charge from anions to cations, so they compare only between sites with like neighbours, and to about 0.03 electron. In our tests an imbalance of under 0.2 electron followed the gradient poorly.", "At Zr, Fe, Ru1 and Ru2, a coarser mesh of k-points may change the gradient by up to a quarter, or by 0.04 × 10²¹ V/m² where it is small.", "Where the asymmetry is near 1, Vzz's sign and axis say little."]}, "run_times": {"this_property": ["r²SCAN single point with electric field gradients, 2 runs (20 atoms, spin-polarised): 66 s (324 k-points) and 80 s (700 k-points) on 16 vCPUs (AMD EPYC).", "r²SCAN single point (20 atoms, 324 k-points, spin-polarised): 67 s on 16 vCPUs (AMD EPYC).", "Together these used 57 vCPU-minutes."]}}